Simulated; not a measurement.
{"series": "Core levels of the products of the adsorption of the hydrides of Ge, As, Se and Br on bare Ta(110)", "what_changes": "the element", "about": "These values are gathered from the members' own records, and the series may have further members that aren't given here. A pair of members is compared in the methods that have both. The methods disagree on it if two put it in opposite orders, each by more than any stated margin, and it's otherwise too close to tell if one is within that margin. Signs are counted likewise. A percentage is null where the mean size is within the margin. Agreement between methods doesn't show that they're right.", "quantities": [{"quantity": "shift of the named atom's line from the free molecule's, in eV", "methods_and_checks": ["Plane-wave PAW DFT in VASP 6.6.1, as the difference of total energies with and without a core hole, corrected on a surface for the hole's periodic images. Each functional takes the same structure, which r²SCAN+rVV10 in our DFT code relaxed, mostly from a learned potential's proposal. Each element's binding energies are tied to one measured line, so the functionals' agreement on their size shows little, and it's their changes between members that test them. The runs have a frozen core, and on our test molecules r²SCAN's 2p shifts of Al, Si, P and S were on average 6 to 7% larger than all-electron PySCF's, by up to 0.6 eV, and some metals' were off by as large a share or more. A small shift whose initial- and final-state parts nearly cancel can be off by a larger one. A member with unlike atoms of an element gives the sort that its note names. Unless the quantity names an element, that atom can be of another element from one member to the next, as the one that binds comes first. Outside metals each face has its own zero, its vacuum level, so a change of binding energy between faces includes that of their potentials, and spectra wouldn't show it as it stands. Members can differ in their site and coverage, and their own records have the known errors."], "members": [{"member": "GeH4", "note": "3d5/2 of Ge in GeH, bonded to H, and to 4 Ta of the surface; counted from free GeH4's Ge bonded to 4 H; its sort is unchecked against measurements", "r²SCAN": -3.92, "RPBE": -3.95, "PBEsol": -3.7}, {"member": "AsH3", "note": "3d5/2 of As, bonded to 4 Ta of the surface; counted from free AsH3's As bonded to 3 H; its sort is unchecked against measurements", "r²SCAN": -4.39, "RPBE": -4.42, "PBEsol": -4.13}, {"member": "HBr", "note": "3d5/2 of Br, bonded to 4 Ta of the surface; counted from free HBr's Br bonded to H", "r²SCAN": -2.37, "RPBE": -2.54, "PBEsol": -2.35}], "agreement": {"margin": 0.1, "all methods": {"on_each_member's_sign": {"agree": 3, "disagree": 0}, "on_each_pair's_order": {"agree": 3, "disagree": 0}}, "RPBE against r²SCAN": {"on_each_member's_sign": {"agree": 3, "disagree": 0}, "on_each_pair's_order": {"agree": 3, "disagree": 0}, "mean_difference": -0.0767, "mean_absolute_difference_as_percent_of_the_mean_size": 2.2, "mean_absolute_difference_in_changes_between_members_as_percent_of_their_mean_size": 6.9}, "PBEsol against r²SCAN": {"on_each_member's_sign": {"agree": 3, "disagree": 0}, "on_each_pair's_order": {"agree": 3, "disagree": 0}, "mean_difference": 0.167, "mean_absolute_difference_as_percent_of_the_mean_size": 4.7, "mean_absolute_difference_in_changes_between_members_as_percent_of_their_mean_size": 11.9}}}, {"quantity": "shift from the substrate's own line, of a surface atom that the species has changed, in eV", "methods_and_checks": ["Plane-wave PAW DFT in VASP 6.6.1, as the difference of total energies with and without a core hole, corrected on a surface for the hole's periodic images. Each functional takes the same structure, which r²SCAN+rVV10 in our DFT code relaxed, mostly from a learned potential's proposal. Each element's binding energies are tied to one measured line, so the functionals' agreement on their size shows little, and it's their changes between members that test them. The runs have a frozen core, and on our test molecules r²SCAN's 2p shifts of Al, Si, P and S were on average 6 to 7% larger than all-electron PySCF's, by up to 0.6 eV, and some metals' were off by as large a share or more. A small shift whose initial- and final-state parts nearly cancel can be off by a larger one. A member with unlike atoms of an element gives the sort that its note names. Unless the quantity names an element, that atom can be of another element from one member to the next, as the one that binds comes first. Outside metals each face has its own zero, its vacuum level, so a change of binding energy between faces includes that of their potentials, and spectra wouldn't show it as it stands. Members can differ in their site and coverage, and their own records have the known errors."], "members": [{"member": "GeH4", "note": "4f7/2 of surface Ta bonded to H and 10 Ta, and to Ge of the species; its sort is unchecked against measurements", "r²SCAN": 0.36, "RPBE": 0.32, "PBEsol": 0.32}, {"member": "AsH3", "note": "4f7/2 of surface Ta bonded to H and 10 Ta, and to As of the species; its sort is unchecked against measurements", "r²SCAN": 0.42, "RPBE": 0.38, "PBEsol": 0.37}, {"member": "HBr", "note": "4f7/2 of surface Ta bonded to 10 Ta, and to Br of the species", "r²SCAN": 0.49, "RPBE": 0.45, "PBEsol": 0.45}], "agreement": {"margin": 0.1, "all methods": {"on_each_member's_sign": {"agree": 3, "disagree": 0}, "on_each_pair's_order": {"agree": 1, "disagree": 0, "too_close_to_tell": 2}}, "RPBE against r²SCAN": {"on_each_member's_sign": {"agree": 3, "disagree": 0}, "on_each_pair's_order": {"agree": 1, "disagree": 0, "too_close_to_tell": 2}, "mean_difference": -0.04, "mean_absolute_difference_as_percent_of_the_mean_size": 9.4, "mean_absolute_difference_in_changes_between_members_as_percent_of_their_mean_size": null}, "PBEsol against r²SCAN": {"on_each_member's_sign": {"agree": 3, "disagree": 0}, "on_each_pair's_order": {"agree": 1, "disagree": 0, "too_close_to_tell": 2}, "mean_difference": -0.0433, "mean_absolute_difference_as_percent_of_the_mean_size": 10.2, "mean_absolute_difference_in_changes_between_members_as_percent_of_their_mean_size": null}}}]}